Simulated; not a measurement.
{"material": "Cu₅Sn₄ with Sb on 6 of 12 Sn sites", "family": "alloyed compounds of solder joints and wire bonds", "design": {"compound": "Cu5Sn4", "pad_additive": "none", "pad_percent": 40, "solder_additive": "Sb", "solder_percent": 50}, "formula": "Cu5Sn2Sb2", "started_from": "a structure of the plain compound from a list of calculated crystals, which a learned potential may have relaxed", "space_group_of_that_start": "C2", "method": "r²SCAN, at 0 K, with the cell and atoms relaxed and without spin–orbit coupling", "check_against_measurements": {"summary": "For plain compounds the change of volume passed its check against diffraction, where differences between two missed by 1.6 percentage points (root mean square, 106 crystals), or 2.1 for those of Fe and Co (19). So did an additive's effect on it in alloys without Fe or Co, missing by 0.8 in 10 series. The heat was compared with calorimetry on 52 crystals, and on 11 additions, whose effects it missed by 3.7 kJ for each mole of atoms, against a bar of 2.5, and the energy above rivals is unchecked.", "properties": {"change of volume": {"bar": "missed, with an error in an additive's effect of 1.01 percentage points in alloys with Fe or Co, the only ones that missed, against a bar of 1 and 1.7 for predicting no change", "least_change_taken_as_resolved": "2.2 percentage points"}, "heat of reaction": {"bar": "missed, with an error in a change of 11 kJ for each mole of atoms, against a bar of 8 and 27 for predicting no change", "least_change_taken_as_resolved": "11.1 kJ/mol of atoms"}}}, "warnings": "The compound is in the lowest of the ordered structures that were tried, which isn't always the one that is known, and it may form only when hot or under pressure. Most measured compounds of Cu, Ni, Fe and Co give out more heat than is calculated, so a positive heat needn't mean that one doesn't form. The rivals are the elements and a list of binary compounds, calculated in the same way, with no solid solutions or ternary compounds. Phonons aren't tested.", "volume_change_on_forming_from_the_solid_elements_percent": -8.2, "heat_of_formation_kJ_per_mole_of_atoms": 2.26, "energy_above_its_rivals_kJ_per_mole_of_atoms": 4.48, "rivals_lowest_mixture_by_shares_of_the_atoms": {"Cu": 0.333, "Sb": 0.222, "CuSn": 0.444}, "largest_move_of_an_atom_on_relaxing_angstrom": 0.04, "largest_strain_of_the_cells_shape_percent": 0.4, "passes_the_test_of_stability": true, "test_of_stability": "On relaxing, no atom moves by over 0.6 Å and the cell's shape strains by at most 12%. The crystal also lies at most 5 kJ for each mole of atoms above its rivals, or, if the compound without additives already lies above its own rivals, at most 5 kJ more than that.", "volume_cubic_angstrom_per_atom": 17.904, "density_g_per_cm3": 8.23, "structure_before_relaxing": {"cell_angstrom": [[6.3968, -3.6868, 0.0], [6.3968, 3.6868, 0.0], [-0.0979, 0.0, 10.2351]], "symbols": ["Cu", "Cu", "Cu", "Cu", "Cu", "Cu", "Cu", "Cu", "Cu", "Cu", "Cu", "Cu", "Cu", "Cu", "Cu", "Sb", "Sb", "Sn", "Sn", "Sb", "Sb", "Sb", "Sb", "Sn", "Sn", "Sn", "Sn"], "fractional_positions": [[0.32092, 0.67908, 0.0], [0.97927, 0.00331, 0.37663], [0.99669, 0.02073, 0.62337], [0.99636, 0.98901, 0.12533], [0.01099, 0.00364, 0.87467], [0.97402, 0.68583, 0.25008], [0.31417, 0.02598, 0.74992], [0.66215, 0.68824, 0.37706], [0.31176, 0.33785, 0.62294], [0.64706, 0.68646, 0.12528], [0.31354, 0.35294, 0.87472], [0.29863, 0.38073, 0.12536], [0.61927, 0.70137, 0.87464], [0.29411, 0.36816, 0.37626], [0.63184, 0.70589, 0.62374], [0.67828, 0.32172, 0.0], [0.65138, 0.34862, 0.5], [0.62235, 0.05179, 0.24968], [0.94821, 0.37765, 0.75032], [0.31383, 0.04447, 0.01943], [0.95553, 0.68617, 0.98057], [0.31209, 0.02528, 0.48002], [0.97472, 0.68791, 0.51998], [0.34171, 0.67776, 0.26952], [0.32224, 0.65829, 0.73048], [0.96978, 0.32859, 0.24983], [0.67141, 0.03022, 0.75017]]}, "structure_after_relaxing": {"cell_angstrom": [[6.3777, -3.6937, 0.0159], [6.3777, 3.6937, 0.0159], [-0.0723, 0.0, 10.2602]], "symbols": ["Cu", "Cu", "Cu", "Cu", "Cu", "Cu", "Cu", "Cu", "Cu", "Cu", "Cu", "Cu", "Cu", "Cu", "Cu", "Sb", "Sb", "Sn", "Sn", "Sb", "Sb", "Sb", "Sb", "Sn", "Sn", "Sn", "Sn"], "fractional_positions": [[0.32514, 0.67486, 0.0], [0.97915, 0.00494, 0.3765], [0.99506, 0.02085, 0.6235], [1.00043, 0.98667, 0.12622], [0.01333, -0.00043, 0.87378], [0.96913, 0.68753, 0.25148], [0.31247, 0.03087, 0.74852], [0.65815, 0.68752, 0.37673], [0.31248, 0.34185, 0.62327], [0.64524, 0.68589, 0.12557], [0.31411, 0.35476, 0.87443], [0.29773, 0.38098, 0.12723], [0.61902, 0.70227, 0.87277], [0.29437, 0.36651, 0.37612], [0.63349, 0.70563, 0.62388], [0.67716, 0.32284, 0.0], [0.65243, 0.34757, 0.5], [0.6215, 0.05228, 0.25038], [0.94772, 0.3785, 0.74962], [0.316, 0.03843, 0.01816], [0.96157, 0.684, 0.98184], [0.31353, 0.02352, 0.4807], [0.97648, 0.68647, 0.5193], [0.33705, 0.67962, 0.26775], [0.32038, 0.66295, 0.73225], [0.96864, 0.32945, 0.25029], [0.67055, 0.03136, 0.74971]]}, "additives_sites": "One ordered arrangement, the lowest that the learned potential PET-MAD found on relaxing candidates. It also gave the starting volume.", "unused_percentage": "Where the design's additive is \"none\", nothing is added, and the percentage beside it has no effect.", "run_times": ["search of arrangements with the learned potential PET-MAD (27 atoms): 72 s on 16 vCPUs (Intel Xeon).", "r²SCAN relaxation of the cell, 2 runs (27 atoms): 388 to 404 s each on 16 vCPUs (AMD EPYC).", "r²SCAN bands in the DFT code (27 atoms): 236 s on 16 vCPUs (AMD EPYC)."]}